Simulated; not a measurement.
{"fragment": "Pt", "formula": "Pt", "face": "Pt(111)", "about": "Part of a network of reactions for the thermal atomic layer deposition of Pt on itself. The slab was cut from the crystal at rev-vdW-DF2's lattice (a = 3.954 Å), and is 6.8 Å thick, with its lowest 50% of atoms held. In rev-vdW-DF2's tests of this slab with Cl, CO and an adatom, a finer k-mesh than the energies' moved an energy of adsorption by up to 0.02 eV (1.5%), a wider cell (where the site was the same) by 0.03 eV (1.7%), and more held layers by 0.04 eV (2.7%), where the percentages are of those energies' mean size.", "method": "Plane-wave PAW DFT. rev-vdW-DF2 made the structures and vibrations, from starts that learned potentials proposed, and r²SCAN+rVV10, optB88-vdW and RPBE are single points on those structures. optB88-vdW is close kin to rev-vdW-DF2, so their agreement shows little, and RPBE has no dispersion, so it binds large fragments too weakly. A star marks what is adsorbed. Each fragment is alone in its cell on a clean face, where a film that grows is crowded and rough. Energies are electronic, with no zero-point energy unless they say so. The slab is Pt76, with its lowest 38 atoms held, in a cell of 1.29 nm² by 22.5 Å, with a dipole correction. Its k-mesh is 2×2 shifted for structures and 3×3 shifted for energies, which are extrapolated from a Gaussian smearing of 0.2 eV. Each energy had a search for lower electronic states. rev-vdW-DF2's also tested for a magnet, and the other methods have spin only where it found one. Free molecules and solids were relaxed in rev-vdW-DF2 too, in cells and meshes of their own, and each method has one cutoff for them and the slab. Atoms count as bonded within 1.22 times the sum of their covalent radii plus 0.1 Å, and hollows of different stacking aren't told apart. Wavenumbers are with the slab held still, so by the reduced mass the stretch of a bond to one of its atoms is too low, by up to about half where that atom is much the lighter.", "search": "The learned potential PET-MAD relaxed 32 starts, which were made by docking it at random sites. Another learned potential relaxed 48 more starts. DFT relaxed 2 of the proposed structures.", "known_errors": ["Against 9 binding energies of H, O and small molecules on Ru, Rh and Ir, derived from measurements, the mean absolute error was 0.33 eV (29% of the mean size) in rev-vdW-DF2, 0.49 (43%) in r²SCAN+rVV10, 0.33 (29%) in optB88-vdW and 0.29 (25%) in RPBE. In rev-vdW-DF2, all of them were too strong. RPBE's error is mostly that of NH₃ and two alkanes, which it binds too weakly or not at all. In rev-vdW-DF2, 7 differences between them of over 0.2 eV (0.61 on average) were 25% off, and 100% had the right sign. So rev-vdW-DF2 missed our pass mark (0.2 eV and 25%, with differences under 50% off and 85% right in sign). Trends between faces are barely tested. No measured case had a halogen, a precursor or a large ligand, or was on Mo or a compound.", "A random 75 early fragments were searched again, about three times as hard and from another seed. In rev-vdW-DF2 that found a state over 0.1 eV lower (3% of a mean formation energy) in 6 of them, by at most 0.8 eV. The larger ones among them had had about 50 to 65 starts on PET-MAD, where later ones have 112."], "formation_energy_eV": {"reaction": "Pt(solid) → Pt*", "rev-vdW-DF2": 1.16, "r²SCAN+rVV10": 1.13, "optB88-vdW": 1.11, "RPBE": 1.03, "range": "0.13 eV, 12% of their mean size (0.05 eV without RPBE)", "signs": "agree"}, "in_rev-vdW-DF2": {"bonded": "Pt to 3 Pt", "bonds_to_the_slab_Å": {"Pt1–Pt(s)": [2.56, 2.56, 2.56]}, "bader_charge_e": -0.04, "work_function_eV": {"clean": 5.95, "with_it": 5.64}, "d_band_centre_of_the_bonded_atoms_when_clean_eV": -2.18, "largest_move_of_a_slab_atom_Å": 0.15, "wavenumbers_cm-1": "82 83 138", "poses_and_their_eV_above_it_on_the_structures_mesh": [["Pt to 3 Pt", 0.0], ["Pt to 3 Pt", 0.2]], "structure_Å": "Pt1 0.00 0.00 1.87; Pt(s) -0.69 -1.62 0.01; Pt(s) -1.04 1.42 0.01; Pt(s) 1.75 0.20 0.02"}, "run_times": ["a search for a fragment's poses with the learned potential PET-MAD (77 atoms): 60 s on 16 vCPUs (AMD EPYC).", "relaxations with a learned potential, and not DFT (77 atoms): 4 s on one shared H100.", "rev-vdW-DF2 relaxation of a slab, 3 runs (76 to 77 atoms): 85 to 141 s each on 16 vCPUs (AMD EPYC, Intel Xeon).", "rev-vdW-DF2 single point on a slab, with a search for lower electronic states, 3 runs (76 to 77 atoms): 46 to 482 s each on 16 vCPUs (AMD EPYC, Intel Xeon).", "r²SCAN+rVV10 single point on a slab, with a search for lower electronic states, 2 runs (76 to 77 atoms): 196 to 208 s each on 16 vCPUs (AMD EPYC).", "optB88-vdW single point on a slab, with a search for lower electronic states, 2 runs (76 to 77 atoms): 71 to 128 s each on 16 vCPUs (AMD EPYC).", "RPBE single point on a slab, with a search for lower electronic states, 2 runs (76 to 77 atoms): 78 to 99 s each on 16 vCPUs (AMD EPYC).", "rev-vdW-DF2 force constants of an adsorbate by finite differences in the DFT code (77 atoms): 117 s on 16 vCPUs (AMD EPYC)."]}